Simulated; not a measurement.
{"formula": "K2SO4", "space_group": "Pnma", "property": "a first look at the phonon spectrum and its stability", "method": {"name": "harmonic phonons in a learned potential, starting from the crystal as relaxed in r²SCAN", "program": "the learned potential PET-MAD", "settings": {"potential": "PET-MAD"}, "run_in": "PET-MAD", "by_quantity": ["standard entropy: PET-MAD, harmonic, on a structure that the potential relaxed and DFT didn't, at 298 K", "heat capacity: PET-MAD, harmonic, at constant volume, on a structure that the potential relaxed and DFT didn't, at 298 K", "highest phonon at Γ without LO–TO splitting: PET-MAD, harmonic, on a structure that the potential relaxed and DFT didn't"], "in_general": "The potential, and not DFT, relaxes the crystal. Force constants come from moving each atom in a supercell. A potential has no electric fields or spins, so the LO–TO splitting is missing. In PET-MAD, 14 of 217 non-magnetic crystals known at room temperature have imaginary modes, and nine in ten of the stable ones' entropies lie within 8% of measured ones (CRC Handbook; Robie and Hemingway, 1995). The potential gives the forces, and no DFT is run. Our own scripts relax the crystal, and find the force constants and frequencies at the calculated wavevectors. phonopy interpolates, and the scripts sum over its modes."}, "notes": ["Harmonic phonons in the learned potential PET-MAD, which learned r²SCAN, from moving each atom in a supercell at least 11 Å across. The potential itself relaxed the crystal, to 15.32 Å³ per atom, and every value here is for that structure, which DFT didn't relax. The potential has no electric fields, so a polar insulator's LO–TO splitting is missing, and the top of its spectrum may be too low.", "Dispersion: every mode's frequency in cm⁻¹ along three lines from Γ, in the reciprocal axes of the conventional cell, up to the wave that doubles the primitive cell. A point with * is interpolated."], "caution": "Some of these results are doubtful; see the notes after them.", "values": {"has_no_imaginary_phonon_by_a_learned_potential": true, "lowest_optical_phonon_at_Γ_(negative_if_imaginary)_by_a_learned_potential_in_cm⁻¹": 49, "highest_phonon_at_Γ_without_the_LO_shift_by_a_learned_potential_in_cm⁻¹": 1143, "lowest_phonon_among_the_waves_that_double_the_cell_(negative_if_imaginary)_by_a_learned_potential_in_cm⁻¹": 35, "most_imaginary_phonon_(negative_or_0_if_there_is_none)_by_a_learned_potential_in_cm⁻¹": 0, "top_of_the_phonon_spectrum_by_a_learned_potential_in_cm⁻¹": 1163, "mean_phonon_frequency_by_a_learned_potential_in_cm⁻¹": 398, "ratio_of_the_lowest_phonon_gap's_upper_edge_to_its_lower_(1_if_there_is_no_gap)_by_a_learned_potential": 2.04, "zero-point_energy_by_a_learned_potential_in_meV_per_atom": 74.1, "vibrational_entropy_at_298_K_by_a_learned_potential_in_J/(K·mol_of_atoms)": 25.0, "harmonic_heat_capacity_at_298_K_by_a_learned_potential_in_J/(K·mol_of_atoms)": 18.1}, "structure": {"cell": {"a": 7.46, "b": 5.739, "c": 10.038}, "sites": [["K", "4c", 0.0116, 0.25, 0.2013], ["K", "4c", 0.3295, 0.25, 0.9103], ["S", "4c", 0.2671, 0.25, 0.5799], ["O", "4c", 0.2015, 0.25, 0.4398], ["O", "4c", 0.4651, 0.25, 0.5835], ["O", "8d", 0.1975, 0.0388, 0.6481]], "relaxed_in": "r²SCAN", "starting_structure": "a measured one from the Crystallography Open Database"}, "notes_on_the_results": {"notes": ["Stability: no mode is imaginary at the wavevectors that were calculated. Between them the interpolation dips to 7i cm⁻¹ in a few modes, which is probably its own error.", "At Γ the optical modes are at 49, 51, 68, 73, 78, 87, 87, 91, 92, 94, 101, 101, 102, 105, 107, 109, 110, 111, 111, 116, 116, 123, 124, 125, 126, 128, 131, 133, 136, 140, 141, 143, 146, 148, 149, 151, 156, 160, 161, 161, 169, 170, 178, 186, 187, 427, 429, 431, 431, 434, 437, 438, 439, 583, 586, 586, 587, 588, 589, 590, 591, 596, 597, 600, 606, 957, 957, 960, 964, 1069, 1080, 1080, 1080, 1081, 1083, 1087, 1101, 1121, 1124, 1139 and 1143 cm⁻¹. The whole spectrum's top is 1163 cm⁻¹.", "On the zone's boundary, where a wave doubles the cell, the lowest mode at each point is 35 cm⁻¹ at q = (0, 0, 1/2), 54 cm⁻¹ at q = (1/2, 0, 0), 57 cm⁻¹ at q = (0, 1/2, 1/2), 58 cm⁻¹ at q = (0, 1/2, 0), 66 cm⁻¹ at q = (1/2, 0, 1/2), 75 cm⁻¹ at q = (1/2, 1/2, 0) and 76 cm⁻¹ at q = (1/2, 1/2, 1/2). The softest has 45% of its kinetic energy on O, 37% on K and 18% on S, and moves the atoms mostly along b. O moves furthest. Here q is in the reciprocal axes of the conventional cell.", "Branches, with each element's share of their kinetic energy: 48 from 0 to 209 cm⁻¹ (50% K, 42% O); 8 from 426 to 442 cm⁻¹ (100% O); 12 from 580 to 609 cm⁻¹ (78% O, 22% S); 4 from 954 to 964 cm⁻¹ (100% O); 12 from 1066 to 1163 cm⁻¹ (55% O, 45% S). The widest gap between them spans 345 cm⁻¹. The lowest gap runs from 209 to 426 cm⁻¹, and the frequency of its upper edge is 2.04 times that of its lower edge.", "The mean frequency is 398 cm⁻¹. By element it is 127 for K, 660 for S and 468 for O. At 298 K the root-mean-square displacement along one axis, averaged over all directions, is 0.143 Å for K, 0.118 Å for S and 0.158 Å for O. No displacement here counts as a value, and each may be far off, since they rest on the longest waves, which the interpolation makes too soft.", "The zero-point energy is 74.1 meV per atom, and the vibrational free energy, with it, is 34 meV per atom at 298 K, −68 at 600 K and −257 at 1000 K. At 298 K the entropy is 25.0 and the heat capacity at constant volume 18.1 J/(K·mol of atoms), which is 73% of 3R. These leave out anharmonicity, thermal expansion and any part of the electrons or spins.", "Along (ζ, 0, 0), ζ = 0: 0 (×3), 49, 51, 68, 73, 78, 87, 87, 91, 92, 94, 101, 101, 102, 105, 107, 109, 110, 111, 111, 116, 116, 123, 124, 125, 126, 128, 131, 133, 136, 140, 141, 143, 146, 148, 149, 151, 156, 160, 161, 162, 169, 170, 178, 186, 187, 427, 429, 431 (×2), 434, 437, 438, 439, 583, 586, 586, 587, 588, 589, 590, 591, 596, 597, 600, 606, 957, 957, 960, 964, 1069, 1080, 1080, 1080, 1081, 1083, 1087, 1101, 1121, 1124, 1139, 1143; ζ = 1/4*: 28, 30, 35, 54, 56, 58, 75, 75, 85, 85, 88, 94, 96, 99, 100, 100, 103, 106, 110, 111, 115, 116, 116, 119, 120, 122, 124, 126, 130, 131, 133, 135, 138 (×2), 142, 144, 145, 149, 155, 157, 158, 161, 165, 166, 171, 184, 193, 205, 428, 431, 432, 432, 432, 437, 438, 438, 582, 585, 586, 587, 587, 588, 589, 592, 593, 598, 605, 609, 956, 956, 961, 963, 1070, 1077, 1080, 1080 (×2), 1082, 1090, 1116, 1125, 1127, 1141, 1157; ζ = 1/2: 54 (×2), 54 (×2), 69 (×2), 80 (×2), 85 (×2), 94 (×2), 96 (×2), 102 (×2), 104 (×2), 108 (×2), 114 (×2), 115 (×2), 121 (×2), 123 (×2), 134 (×2), 136 (×2), 138 (×2), 141 (×2), 146 (×2), 154 (×2), 159 (×2), 164 (×2), 178 (×2), 207 (×2), 430 (×2), 434 (×2), 435 (×2), 436 (×2), 584 (×2), 587 (×2), 588 (×2), 588 (×2), 599 (×2), 607 (×2), 957 (×2), 961 (×2), 1073 (×2), 1080 (×2), 1081 (×2), 1102 (×2), 1137 (×2), 1159 (×2).", "Along (0, ζ, 0), ζ = 0: as above; ζ = 1/4*: 34, 38, 51, 66, 66, 67, 78, 84, 86, 90, 96, 97, 97, 100, 105, 105, 107, 110, 111, 111, 111, 113, 115, 120, 121, 122, 123, 127, 128, 130, 130, 137, 139, 140, 145, 146, 147, 151, 152, 158, 158, 165, 168, 168, 170, 177, 187, 187, 427, 428, 431, 434, 435, 437, 439, 441, 581, 582 (×2), 584, 591, 594, 594, 595, 598, 600, 601, 604, 955, 956, 957, 961, 1069, 1077, 1083, 1084, 1089, 1090, 1108 (×2), 1120, 1122, 1135, 1141; ζ = 1/2: 58 (×2), 62 (×2), 80 (×2), 81 (×2), 93 (×2), 94 (×2), 99 (×2), 105 (×2), 107 (×2), 110 (×2), 117 (×2), 121 (×2), 123 (×2), 126 (×2), 127 (×2), 133 (×2), 135 (×2), 139 (×2), 154 (×2), 156 (×2), 166 (×2), 170 (×2), 175 (×2), 189 (×2), 427 (×2), 431 (×2), 439 (×2), 441 (×2), 583 (×2), 588 (×2), 594 (×2), 595 (×2), 598 (×2), 600 (×2), 954 (×2), 959 (×2), 1075 (×2), 1078 (×2), 1097 (×2), 1111 (×2), 1125 (×2), 1143 (×2).", "Along (0, 0, ζ), ζ = 0: as above; ζ = 1/4*: 19, 23, 38, 46, 49, 72, 75, 76, 82, 87, 88, 91, 93, 95, 98, 101, 103, 108, 110, 111, 113, 114, 116, 116, 120, 122, 125, 126, 129, 131, 132, 133, 139, 140, 143, 148, 148, 149, 153, 157, 160, 160, 170, 173, 175, 184, 187, 194, 428, 429, 431 (×2), 434, 436, 438, 439, 585, 586 (×2), 586, 587, 589, 589, 591, 596, 597, 602, 606, 955, 956, 963, 964, 1070, 1080, 1080, 1081, 1082, 1083, 1105, 1106, 1116, 1130, 1138, 1151; ζ = 1/2: 35 (×2), 41 (×2), 72 (×2), 75 (×2), 80 (×2), 89 (×2), 96 (×2), 100 (×2), 101 (×2), 113 (×2), 116 (×2), 116 (×2), 118 (×2), 125 (×2), 128 (×2), 130 (×2), 139 (×2), 147 (×2), 148 (×2), 158 (×2), 159 (×2), 172 (×2), 183 (×2), 200 (×2), 429 (×2), 431 (×2), 435 (×2), 438 (×2), 586 (×2), 587 (×2), 589 (×2), 590 (×2), 595 (×2), 604 (×2), 956 (×2), 963 (×2), 1076 (×2), 1080 (×2), 1082 (×2), 1111 (×2), 1134 (×2), 1145 (×2)."], "on_the_method": {"caveats": ["Stability: no mode is imaginary at the wavevectors that were calculated. Between them the interpolation dips to 7i cm⁻¹ in a few modes, which is probably its own error."]}}, "run_times": {"this_calculation": ["The learned potential PET-MAD, relaxation, and finite-displacement phonons in a supercell (224 atoms, 168 displacements): 88 s on 4 vCPUs (Intel Xeon).", "phonopy, phonon spectrum and thermal properties from given force constants (28 atoms): 2 s on 4 vCPUs (AMD EPYC).", "phonopy, phonon dispersion from given force constants (28 atoms): 2 s on 4 vCPUs (AMD EPYC).", "Together these used 6.1 vCPU-minutes."]}}